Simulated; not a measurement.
{"formula": "Ho2CuB8O16", "space_group": "Pbam", "property": "effective masses", "method": {"name": "r²SCAN without spin–orbit coupling or phonons, as the bare bands' conductivity masses, averaged over each edge's carriers at 300 K", "program": "Our DFT code and BoltzTraP2 26.3.1"}, "notes": ["A carrier's mass is the harmonic mean over directions.", "The distance to the next band is the least at one k-point, among the states within 0.1 eV of the edge.", "A density-of-states mass is that of one band with both spins which would hold as many carriers.", "Real 4f levels, which are left out, can lie within the gap, and then take the place of a band edge.", "The moments are held in their order, which a real crystal may have lost at 300 K. Another order, even of nearly the same energy, can halve or double a heavy mass.", "Values are capped at 50 mₑ. A heavier mass is only rough, and the interpolation's noise can make it far too light.", "Coordinates of k are in the reciprocal axes of the conventional cell.", "The remaining notes are on the crystal's structure and ground state.", "Ho is calculated as trivalent, with its 4f electrons held in the core, so their moment and levels are left out. Its PAW file is pslibrary's, regenerated with an added f projector that was set by agreement with VASP.", "r²SCAN can choose the wrong magnetic order, or give one to a crystal that really has none."], "caution": "Some of these results are doubtful; see the notes after them.", "values": {"electron_mass_mₑ": "over 50", "electron_masses_by_direction_mₑ": {"along b": "over 50", "along c": "over 50", "along a": "over 50"}, "electron_density_of_states_mass_mₑ": 21, "effective_density_of_conduction_states_at_300_K_per_cm3": 2.5e+21, "conduction_bottom_at": "zone-boundary point k = (0, 0.5, 0.5)", "distance_to_the_next_conduction_band_of_its_spin_eV": 0.0, "distance_to_the_conduction_bottom_of_the_other_spin_eV": 3.02, "hole_mass_mₑ": 10, "hole_masses_by_direction_mₑ": {"along b": 4.6, "along a": 13, "along c": "over 50"}, "hole_density_of_states_mass_mₑ": 5.3, "effective_density_of_valence_states_at_300_K_per_cm3": 3.1e+20, "valence_top_at": "zone-boundary point k = (0, 0, 0.5)", "distance_to_the_next_valence_band_of_its_spin_eV": 0.0, "distance_to_the_valence_top_of_the_other_spin_eV": 0.3}, "structure": {"cell": {"a": 6.119, "b": 8.433, "c": 10.179}, "sites": [["Ho", "4e", 0, 0, 0.318], ["Cu", "2a", 0, 0, 0], ["B", "4f", 0, 0.5, 0.3062], ["B", "4h", 0.1161, 0.3166, 0.5], ["B", "8i", 0.1192, 0.6934, 0.1228], ["O", "4g", 0.1489, 0.6261, 0], ["O", "4h", 0.0659, 0.1617, 0.5], ["O", "8i", 0.0645, 0.8458, 0.1398], ["O", "8i", 0.1496, 0.4004, 0.3839], ["O", "8i", 0.154, 0.5946, 0.2299]], "relaxed_in": "r²SCAN", "starting_structure": "a measured one from the Crystallography Open Database"}, "ground_state": {"method": "r²SCAN", "program": "our DFT code", "energy_above_hull_meV_per_atom": 23, "magnetic_order_without_4f_moments": "ferromagnetic", "kind_of_order_is_decided_in_this_method": false}, "notes_on_the_results": {"notes": ["Electrons, whose edge lies at the zone-boundary point k = (0, 0.5, 0.5): 140 mₑ along b, 390 along c and 1500 along a, with a harmonic mean of 290. Their density-of-states mass, that of one band with both spins which would hold as many carriers as all their valleys do, is 21.4 mₑ. Two bands of one spin meet at the edge, to within 5 meV. The other spin's edge lies about 3.02 eV higher.", "Holes, whose edge lies at the zone-boundary point k = (0, 0, 0.5): 4.61 mₑ along b, 13.3 along a and 260 along c, with a harmonic mean of 10.1. Their density-of-states mass, that of one band with both spins which would hold as many carriers as all their valleys do, is 5.33 mₑ. At the edge's own wavevector, the next band of its spin lies 0.19 eV lower. Among the states within 0.1 eV of the edge, that vertical distance falls to zero. The other spin's edge lies about 0.30 eV lower.", "HSE06 puts the valence top at Γ, so the holes' masses may differ from these.", "The gap of these bands, 1.81 eV, is well under HSE06's, 4.58, but HSE06 can overstate the gaps of such compounds, so either may be the nearer.", "The remaining notes are on the crystal's structure and ground state.", "The magnetic order is undecided, since the lowest states are too close to rank with confidence.", "The gap depends on the order: in r²SCAN and on the same k-points, another state, with opposed spins and no net moment, has a gap that is 0.09 eV wider.", "Without a U, the gap in r²SCAN of a compound with moments on an open d shell can be several times too narrow."], "on_the_method": {"known_error": "We have no test on magnets or on bands as narrow as its electrons' and holes', whose masses depend strongly on the functional, and whose real carriers often hop as small polarons."}}, "run_times": {"this_property": ["Our DFT code, r²SCAN single point with band energies, 6 runs (54 atoms, 72 k-points, spin-polarised): from 41 s (bands at 6 k-points) to 5.0 min (bands at 320 k-points) on 16 vCPUs (AMD EPYC), summing to 13 min.", "BoltzTraP2, band interpolation and Boltzmann transport (54 atoms, 6 bands, 124 irreducible k-points): 3 s on 4 vCPUs (AMD EPYC).", "Together these used 3.6 vCPU-hours."]}}